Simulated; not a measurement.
{"formula": "MgHfB4", "space_group": "P6/mmm", "property": "relaxed structure and formation energy", "method": {"name": "r²SCAN", "program": "dft", "known_error": "On alloys and other crystals with few anions or none in our tests, it missed measured formation enthalpies by 0.05 eV per atom and volumes by 1.5% on average. Its competing phases and elements may have used any of our builds. Put on one zero, their energies agreed within 0.13 meV per atom in nine of ten, but about one magnetic run in fifty ended in another state."}, "notes": ["A learned potential took the relaxation's first steps, and DFT finished it. No distortion of lower symmetry was looked for, except any that an order of spins or orbitals brings, so the crystal may be unstable against one.", "The values with spin–orbit coupling rest on a further run, with no atom moved. All the others leave it out.", "The hull is built from a list of measured and predicted phases of these elements, in the same method. Most of those were relaxed by a learned potential and then loosely by DFT, which in a few left the potential's cell as it was.", "In our tests the cohesive energies of 22 transition metals missed by 0.4 eV per atom on average, and a compound carries its elements' errors in proportion.", "The states at the Fermi level are averaged over about 0.1 eV.", "The formation energy is relative to hcp Mg, hcp Hf and α-rhombohedral B.", "Our list of phases has no other structure of this formula, so none was compared."], "values": {"formation_energy_eV_per_atom": -0.597, "energy_above_hull_meV_per_atom": 29, "cohesive_energy_eV_per_atom": 6.07, "band_gap_eV": 0.0, "states_at_fermi_level_per_eV_per_atom": 0.11, "unenhanced_sommerfeld_coefficient_mJ_per_K2_per_mol_of_atoms": 0.26, "density_g_per_cm3": 6.93, "volume_Å3_per_atom": 9.82, "magnetic_order": "none", "formation_energy_with_spin_orbit_eV_per_atom": -0.597, "band_gap_with_spin_orbit_eV": 0.0, "states_at_fermi_level_with_spin_orbit_per_eV_per_atom": 0.11, "dimensions_of_bonding": 3, "is_polar": false, "nearest_neighbours_Å": {"B–B": 1.8, "Hf–B": 2.49, "Mg–B": 2.53}, "neighbours": {"Mg": "12 B at 2.53 Å and 6 Mg at 3.11 Å", "Hf": "12 B at 2.49 Å and 6 Hf at 3.11 Å", "B": "3 B at 1.80 Å, 3 Hf at 2.49 Å and 3 Mg at 2.53 Å"}, "shortest_distances_of_other_pairs_Å": {"Mg–Hf": 3.52}, "lowest_mixture_of_other_formulas": [{"formula": "HfB2", "space_group": "P6/mmm", "share_of_atoms": 0.5, "formation_energy_eV_per_atom": -1.07, "structure_is_from": "the Materials Project"}, {"formula": "MgB2", "space_group": "P6/mmm", "share_of_atoms": 0.5, "formation_energy_eV_per_atom": -0.182, "structure_is_from": "the Materials Project"}], "energy_above_that_mixture_meV_per_atom": 29}, "structure": {"cell": {"a": 3.109, "c": 7.04}, "sites": [["Mg", "1a", 0, 0, 0], ["Hf", "1b", 0, 0, 0.5], ["B", "4h", "1/3", "2/3", 0.254]], "relaxed_in": "r²SCAN", "before_relaxation": {"source": "a calculated one, made by putting other elements into a structure from the Materials Project or the Crystallography Open Database and relaxing it with the learned potential PET-OMat", "space_group": "P6/mmm", "cell": {"a": 3.125, "c": 6.995}, "sites": [["Mg", "1a", 0, 0, 0], ["Hf", "1b", 0, 0, 0.5], ["B", "4h", "1/3", "2/3", 0.253]]}}, "notes_on_the_results": {"notes": ["No moments survive from a start with parallel spins."]}, "run_times": {"relaxation_and_ground_state": ["The learned potential PET-MAD, first guess at the structure, which DFT may not use (6 atoms): 14 s on 4 vCPUs (AMD EPYC).", "r²SCAN single point, 4 runs (6 atoms): from 5 s (605 k-points, light settings) to 8 s (1,792 k-points) on 4 vCPUs (AMD EPYC), summing to 26 s.", "r²SCAN relaxation (6 atoms, 864 k-points, 6 steps): 11 s on 4 vCPUs (AMD EPYC).", "r²SCAN single point with band energies (6 atoms, 1,014 k-points, bands at 300 k-points): 8 s on 4 vCPUs (AMD EPYC).", "r²SCAN single point with density of states (6 atoms, 400 k-points, 3,200-point k-mesh for the density of states): 9 s on 4 vCPUs (AMD EPYC).", "r²SCAN+SOC single point with density of states (6 atoms, 400 k-points, 3,200-point k-mesh for the density of states): 8 s on 16 vCPUs (AMD EPYC).", "Together these used 6.7 vCPU-minutes."]}}